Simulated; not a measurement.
{"formula": "Mg3Pd7", "space_group": "C2/m", "property": "optical response and colour of a metal", "method": {"name": "r²SCAN", "program": "dft", "known_error": "In our tests on 21 metals, its reflectance near 633 nm missed the measured one by 4 percentage points in the median, but by 19 to 28 in copper, TiN and AuAl₂, and in an earlier test by 38 in VN."}, "notes": ["The spectrum is that of independent particles, without local fields or spin–orbit coupling. The free electrons' damping isn't calculated, but taken as 0.1 eV. The transitions between bands are smeared by 0.1 eV, and their lifetimes, which would smooth peaks and dips, are left out.", "A reflectance is a flat surface's at normal incidence, and the colour is that of its mirror reflection in daylight. They and ε are means over polarisations. The film is free-standing and has that mean ε, and the sunlight is AM1.5G. The sphere is far smaller than the wavelength, and a value for a range is a mean over photon energy.", "The lowest plasmon is taken as the first energy at which ε₁ rises through zero with an ε₂ under 2, or under 5 if that zero is sharp."], "values": {"unscreened_plasma_energy_of_free_electrons_eV": 4.44, "least_unscreened_plasma_energy_over_polarisations_eV": 3.58, "polarisation_of_plasmon_and_onset": "in the direction in which the crystal conducts best", "lowest_plasmon_eV": null, "interband_onset_eV": null, "reflectance_percent": {"450 nm": 58, "550 nm": 61, "633 nm": 61, "650 nm": 61}, "permittivity_at_633_nm": {"ε1": -6.6, "ε2": 21}, "interband_ε2": {"0.5 eV": 62, "0.75 eV": 40, "1 eV": 29, "1.25 eV": 27, "1.5 eV": 24, "2 eV": 20, "3 eV": 9.9, "5 eV": 4.9}, "plasmonic_quality_−ε1/ε2_at_633_nm": 0.32, "colour_CIELAB": {"L*": 82, "a*": -1, "b*": 3, "C*": 3}, "sunlight_absorbed_by_an_opaque_piece_percent": 36, "daylight_through_a_10_nm_film_percent": 24, "width_of_hyperbolic_range_eV": 0.0, "absorption_of_a_small_sphere_in_water_um2_per_um3": {"400 to 700 nm": 19, "700 to 1350 nm": 5.4}, "mean_interband_ε2_from_800_to_2500_nm": 34}, "structure": {"cell": {"a": 14.183, "b": 4.042, "c": 5.519, "beta": 104.95}, "sites": [["Mg", "2a", 0, 0, 0], ["Mg", "4i", 0.1932, 0, 0.6209], ["Pd", "2c", 0, 0, 0.5], ["Pd", "4i", 0.2028, 0, 0.1199], ["Pd", "4i", 0.3947, 0, 0.6818], ["Pd", "4i", 0.4017, 0, 0.1837]], "relaxed_in": "r²SCAN", "starting_structure": "a calculated one from the Alexandria database"}, "ground_state": {"method": "r²SCAN", "program": "dft", "energy_above_hull_meV_per_atom": 9, "magnetic_order": "none"}, "notes_on_the_results": {"notes": ["The free electrons' plasma energy is 4.44 eV (5.0 at 9° from c, 4.6 along b and 3.6 nearly perpendicular to the bc plane). The plasmon is given for light polarised in the direction in which the crystal conducts best. That polarisation's ε₁ first rises through zero at 7.32 eV, but with an ε₂ of 2.4 that is too damped to count as a plasmon. With such a loss a zero counts only if its width is under a fifth of its energy, and this one's width is 5.90 eV. That polarisation has no plasmon up to 24 eV.", "For light polarised in the direction in which the crystal conducts best, the ε₂ of the transitions between bands is already over 1 at 0.3 eV, the lowest energy that is looked at, so no onset is given.", "The absorption of a small sphere of it in water has no strong, clear peak between 0.5 and 5 eV, but rises to 103 μm² per μm³ by 5 eV. The sphere's plasmon needs ε₁ near −3.5 and a small ε₂.", "From 7.08 eV to 7.33 eV, ε₁ is negative for one polarisation and positive for another. But to count as hyperbolic it has to be larger in size than ε₂ in both, and no such range is 0.05 eV wide. Within that stretch it comes nearest at 7.21 eV, where ε is −0.11 + 2.3i at 25° from c and 0.11 + 2.3i at 39° from a."]}, "run_times": {"this_property": ["r²SCAN single point with independent-particle optics (10 atoms, 392 k-points, 196-point k-mesh for the optics, 162 bands, k·p interpolation between the k-points): 3.1 min on 4 vCPUs (AMD EPYC)."]}}